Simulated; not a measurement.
{"formula": "In6WO12", "space_group": "R-3", "property": "refractive index and optical absorption", "method": {"name": "r²SCAN by independent particles, moved to HSE06's gap, without excitons, local fields, phonons or spin–orbit coupling", "program": "dft", "known_error": "In our tests on 54 crystals with direct gaps over 1.2 eV, it missed the refractive index measured below the gap by 3% on average, while Abbe numbers were about a quarter too high, and absorption near the edge was often only half the measured."}, "notes": ["If p, d or f levels of W form a band edge, spin–orbit coupling mixes them, which can brighten a weak or forbidden transition, though not one that parity forbids.", "The onsets share the error of HSE06's gap. In our tests on 25 oxides of early transition metals to which it gave 2 to 4 eV, HSE06 missed the measured gap, mostly an edge of absorption, by 0.4 eV on average, and was usually too wide.", "The remaining notes are on the crystal's structure and ground state.", "The gap in r²SCAN is typically 20 to 30% too narrow, by our tests."], "structure": {"cell": {"a": 9.518, "c": 8.95}, "sites": [["In", "18f", 0.0331, 0.2493, 0.6442], ["W", "3a", 0, 0, 0], ["O", "18f", 0.0167, 0.1766, 0.8813], ["O", "18f", 0.0193, 0.2186, 0.3945]], "relaxed_in": "r²SCAN", "starting_structure": "a measured one from the Crystallography Open Database"}, "values": {"refractive_index_at_long_wavelengths": 2.12, "electronic_permittivity": 4.5, "refractive_index_at_589_nm": 2.19, "refractive_index_at_589_nm_by_polarisation": {"across c": 2.21, "along c": 2.15}, "birefringence_at_long_wavelengths": 0.049, "birefringence_at_589_nm": 0.056, "abbe_number": 21, "onset_of_direct_absorption_at_1_per_μm_eV": 4.12, "onset_above_band_gap_eV": 0.41, "onset_of_direct_absorption_at_10_per_μm_eV": 4.55, "direct_absorption_at_589_nm_per_μm": 0, "efficiency_of_an_ideal_solar_cell_0.5_μm_thick_by_direct_absorption_percent": 0.1}, "ground_state": {"method": "r²SCAN", "program": "dft", "energy_above_hull_meV_per_atom": 7, "magnetic_order": "none"}, "notes_on_the_results": {"notes": ["Every transition is moved up by 0.96 eV, which makes the least direct gap 3.72 eV, as in HSE06. That is also its band gap, to within 0.02 eV.", "The transition across r²SCAN's least direct gap, at Γ, is weak: its Kane energy 2|p|²/m is 0.29 eV, as a mean over polarisations (0.00 across c and 0.86 along c). The first transition at that point whose mean Kane energy is 1 eV or more lies 0.51 eV higher.", "Direct absorption that is under 1 per μm, but can still matter in a thick piece, begins at the least direct gap of 3.72 eV.", "The polarisations' onsets lie close together: their spread, from where one reaches 1 per μm to where all do, is 0.05 eV.", "Up to 11 eV, the mean ε₂, smoothed, has a peak of 8.2 at 5.1 eV."]}, "run_times": {"this_property": ["HSE06 single point (19 atoms, 54 k-points): 39 s on 16 vCPUs (AMD EPYC).", "r²SCAN single point with independent-particle optics, 2 runs (19 atoms, 100 k-points): 10 s (1 k-point for the optics, 34 empty bands) and 3.0 min (58 empty bands) on 4 vCPUs (AMD EPYC).", "Together these used 23 vCPU-minutes."]}}